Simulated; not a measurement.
{"formula": "TaSe2", "space_group": "P6_3/mmc", "property": "Raman spectrum", "method": {"name": "harmonic modes at Γ, from force constants by displacements in r²SCAN+rVV10", "program": "The DFT code, with our own scripts for the modes and their symmetries", "known_error": "In our tests on 11 magnets with a gap, ten of them with a U, half of 62 measured Raman lines were met within 1.2%, and nine in ten within 3.8%."}, "notes": ["Only a few kinds of bond are examined in naming a mode's motion, so it may also stretch others.", "The magnetic order has less symmetry than the atoms, and the modes are averaged over its domains, so any splitting that it causes is left out.", "Scattering by magnons is left out.", "The values leave out spin–orbit coupling.", "The remaining notes are on the crystal's structure and ground state.", "The ground state's band edges weren't searched for again with spin–orbit coupling, so its gap with that may be too wide. The ground state's two gaps alone don't show whether spin–orbit coupling has inverted the bands.", "The magnetic orders were compared without spin–orbit coupling, which is strong on Ta, and can change which is lowest.", "r²SCAN+rVV10 can choose the wrong magnetic order, or give one to a crystal that really has none."], "caution": "Some of these results are doubtful; see the notes after them.", "values": {"lines_allowed_by_symmetry": 4, "strongest_line_cm-1": null, "strongest_line_percent_of_area": null, "strongest_line_efficiency_1e-9_per_cm_per_sr": null, "total_efficiency_1e-9_per_cm_per_sr": null, "lines": [{"frequency_cm-1": 18, "symmetry": "E2g", "kinetic_energy_and_motion": "Ta 54%, Se 46%"}, {"frequency_cm-1": 140, "symmetry": "E1g", "kinetic_energy_and_motion": "Se 100%"}, {"frequency_cm-1": 213, "symmetry": "E2g", "kinetic_energy_and_motion": "Se 54%, Ta 46%; stretches Ta–Se"}, {"frequency_cm-1": 240, "symmetry": "A1g", "kinetic_energy_and_motion": "Se 100%"}], "optical_modes_by_where_symmetry_allows_them": {"Raman": "A1g + E1g + 2E2g", "infrared": "A2u + E1u", "neither Raman nor infrared": "2B1g + B2u + E2u"}}, "structure": {"cell": {"a": 3.45, "c": 13.072}, "sites": [["Ta", "2c", "1/3", "2/3", 0.25], ["Se", "4f", "1/3", "2/3", 0.6224]], "relaxed_in": "r²SCAN+rVV10", "starting_structure": "a calculated one from the Materials Project"}, "ground_state": {"method": "r²SCAN+rVV10", "program": "dft", "energy_above_hull_meV_per_atom": 0, "magnetic_order": "antiferromagnetic"}, "notes_on_the_results": {"notes": ["The lines' areas aren't calculated. The DFT code gives a magnet's only in a GGA, and in PBEsol without a U this one has no gap, or almost none.", "The lowest frequency is too near zero to tell whether the crystal would distort, since for such a vibration a real one under 20 cm⁻¹ can't be told from an imaginary one.", "A separate calculation of its harmonic spectrum, by frozen waves, found no imaginary mode at its own wavevectors.", "The remaining notes are on the crystal's structure and ground state.", "In its magnetic order, a distortion shifts atoms by up to 0.02 Å, which is averaged out in the structure that is given.", "Calculated moments can open a gap as narrow as this crystal's in one that is really a metal, as r²SCAN's do in TaSe₂, though a real gap may also be wider."]}, "run_times": {"this_property": ["r²SCAN+rVV10 finite-difference Γ-point phonons with their ground state, 2 runs (24 atoms, spin-polarised): 72 min (108 k-points) and 3.3 h (312 k-points) on 16 vCPUs (AMD EPYC).", "PBEsol single point (24 atoms, 16 k-points, spin-polarised): 30 s on 4 vCPUs (AMD EPYC).", "Together these used 72 vCPU-hours."]}}